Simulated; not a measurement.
{"formula": "KTl2TaCl8", "space_group": "P-1", "property": "Bader charges", "method": {"name": "r²SCAN+rVV10, with Bader's analysis of the density", "program": "our DFT code", "known_error": "In our tests on over 100 crystals, our DFT code's and VASP's mean charges of an element differed by 0.01 e in the median, and by about 0.3 e at most, in perchlorates, where our DFT code's match a calculation with all the electrons."}, "notes": ["Sites are numbered by element in the order of the structure's list, and are given only where an element's atoms differ by 0.05 e or more.", "A Bader charge is not an oxidation state: in a salt it's usually smaller, and in an alloy it also counts how the atoms share the space.", "Our own script averages the atoms' charges, and gives any maximum of the density on a bond between two like atoms of a non-metal or metalloid to those atoms.", "The values leave out spin–orbit coupling.", "The remaining notes are on the crystal's structure and ground state.", "The gap of a halide in r²SCAN+rVV10 is typically 25 to 35% too narrow, by our tests."], "caution": "The crystal's structure or ground state is in some doubt; see the notes after the results.", "structure": {"cell": {"a": 6.497, "b": 6.708, "c": 8.595, "alpha": 76.3, "beta": 79.28, "gamma": 87.69}, "sites": [["K", "1a", 0, 0, 0], ["Tl", "2i", 0.5103, 0.5571, 0.7351], ["Ta", "1b", 0, 0, 0.5], ["Cl", "2i", 0.0077, 0.2717, 0.264], ["Cl", "2i", 0.1321, 0.2302, 0.6287], ["Cl", "2i", 0.3397, 0.9117, 0.3957], ["Cl", "2i", 0.3951, 0.7537, -0.0028]], "relaxed_in": "r²SCAN+rVV10", "starting_structure": "a calculated one from the Alexandria database"}, "values": {"mean_charges_e": {"K": 0.88, "Tl": 0.74, "Ta": 2.6, "Cl": -0.62}, "charges_of_unlike_sites_e": {"Cl1": -0.61, "Cl2": -0.6, "Cl3": -0.56, "Cl4": -0.71}, "mean_basin_volumes_Å3": {"K": 21.8, "Tl": 32.3, "Ta": 10.8, "Cl": 31.5}}, "ground_state": {"method": "r²SCAN+rVV10", "program": "our DFT code", "energy_above_hull_meV_per_atom": 58, "magnetic_order": "none"}, "notes_on_the_results": {"notes": ["The basins leave out 2% of the cell, where the density is under 0.001 electrons per bohr³.", "The remaining notes are on the crystal's structure and ground state.", "The crystal's relaxation moved far from the starting structure."]}, "run_times": {"this_property": ["Our DFT code, r²SCAN+rVV10 single point with Bader charges (12 atoms, 120 k-points): 7 s on 16 vCPUs (AMD EPYC)."]}}